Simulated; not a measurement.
{"film": "IrAl", "face": "IrAl(110)", "precursor": "Ir(C2H4)2Cp", "co_reactants": ["AlI3", "H2"], "abbreviations": {"CpH": "cyclopentadiene, C5H6", "Cp": "cyclopentadienyl, C5H5"}, "about": "A calculated cycle of thermal atomic layer deposition (ALD), in growth on one face of the film itself, so it says nothing of nucleation on another material. Its values are calculated, and use a measurement only where they say so. The precursor and the process may never have been tried, and volatility wasn't calculated. * marks an adsorbed species, (g) a gas and (s) a solid. Formulas show which atoms are joined, and no multiple bonds.", "caveat": "In rev-vdW-DF2's tests of this slab with Cl, CO and an adatom, a finer k-mesh than the energies' moved an energy of adsorption by up to 0.04 eV (2.2%), a wider cell (where the site was the same) by 0.02 eV (1.0%), and more held layers by 0.08 eV (4.1%), where the percentages are of those energies' mean size.", "series": ["Thermal ALD on IrAl(110) with AlI3 and then H2, in which the metal's precursor changes", "Thermal ALD on IrAl(110) from Ir(C2H4)2Cp, in which the co-reactant changes", "Thermal ALD from Ir(C2H4)2Cp and AlI3 and then H2, in which the film or its face changes"], "conditions": "Ir(C2H4)2Cp at 10 Pa for 2 s, then AlI3 at 100 Pa for 10 s, then H2 at 100 Pa for 10 s, each followed by 5 s in vacuum. Single AlI3 units are in equilibrium with larger molecules, which are taken to land as such units with no barrier.", "method": {"slab": "The slab was cut from the crystal at rev-vdW-DF2's lattice (a = 3.006 Å), and is 6.5 Å thick, with its lowest 50% of atoms held and Al and Ir outermost. In rev-vdW-DF2 it had the lowest surface energy, by only 1 to 3%, of 8 endings of 5 low-index faces that aren't polar, each in its smallest cell, at chemical potentials midway between those of the film's equilibria with its two neighbouring solids.", "dft": "Plane-wave PAW DFT in our DFT code. Each adsorbed fragment and each step was calculated alone on a slab about 11 to 14 Å wide. Learned potentials proposed poses and paths, and rev-vdW-DF2 gave the structures and the adsorbates' harmonic vibrations. r²SCAN+rVV10, optB88-vdW and RPBE are single points on those. optB88-vdW is close kin to rev-vdW-DF2, so their agreement shows little. RPBE has no dispersion, and can leave a molecule unbound on those structures, which acts as a false barrier to its landing, so its kinetics means little for bulky precursors.", "network": "The steps were listed by rule: the loss of each ligand, the scissions of small fragments, chosen transfers of H and of ligands, and the ways to volatile products. A step outside that list may be faster. A metal complex or silane that any of our cycles doses is taken only in the pose in which it lands, even where a step makes it on the face. Some have a form that is lower by 0.2 to about 2 eV, so such a step can be far too slow. A larger ligand breaks down only by the one or two routes that a rough search with the learned potential PET-MAD found easiest, and takes H in one order. That choice matters: for one Ru precursor, adding other cycles' carbon fragments cut the growth 7 to 600 times, and the precursor's own deposition thousands of times. The co-reactant by itself runs on all this cycle's steps, which depend on the precursor's ligands, so its own deposit, and whether growth counts as self-limited, can differ greatly between cycles on one face.", "rates": "Harmonic transition-state theory, on the adsorbates' own modes less a saddle's lowest, with those under 50 cm⁻¹ raised to that, and ideal gases with their full entropy. There's no tunnelling, and equivalent paths count once. Diffusion and a molecule's landing in its adsorbed state are assumed to have no barrier. An atom joins or leaves a solid, with no barrier, as a bare adatom. On a flat face a lone one usually lies well above the solid, so the last ligand may leave more easily at a real step or island. A metal atom can also do so with one of the face's O, as at a kink, and in a further run with one halogen. Either can give etching, which may or may not be real. Where DFT's layers of a compound film's own elements, or of Al or Zn, gather into islands, atoms also pass straight between those and the solids, which can speed etching as well as growth, though a step's values are a lone adatom's. Other atoms first have to leave theirs.", "simulation": "Our own mean-field rate equations, with 15 sites a nm² and nothing fitted to measurements, ran from the clean face for up to 100 cycles. Residues can go on building up for thousands, so even a growth that isn't marked as still changing may later fall, or stop. By-products never return, one with a metal, Si or B but no C or H leaves no faster than its vapour pressure in that functional allows (where it isn't also a reactant, and the calculated solids and 100 Pa of O2 can make it up; RPBE's is often many powers of ten above the others', and can give false etching), and the face keeps its structure. In a cycle, residues stay on top and block the face, and a solid that their chemical potentials favour is only noted. The precursor was also run by itself, on the steps that all its cycles on this face share, and once more with its metal's carbides, nitrides, oxides and phosphides free to grow and one atomic layer of the film within reach. Any carbon of its own can also become graphite, with no barrier, in a third such run, and in no other. In those three its own O, and its N except on a nitride, are crowded as its other fragments are. No other solid has a surface of its own, so the model can miss the growth of an oxide that ends a real window. The cycles ended sooner only where they repeated exactly, or were very slow to integrate. Any others are marked as still changing if their deposit varied by over 5% plus 0.005 atoms a nm² in the last 30, unless they swing. A swing's mean can depend on the time steps. The metal and each calculated compound of the film's two elements can grow, with no barrier to nucleation or to mixing, though a bare metal atom reaches a compound only through its pure solid, and one atomic layer of the earlier film can react in each cycle, or in the whole of a reactant's run by itself. Many windows rest on that depth. Bare foreign adatoms that are under 1e-20 a site name no solid, unless the face also holds islands of them, or bare carbon chains.", "crowding": "A fragment's binding weakens as in DFT's layers of it, or of one with the same two or more atoms other than H, and steeply beyond the densest, which a small cell can make too sharp for a large ligand. Any other, and NH3, is raised by the layer's spreading pressure times its van der Waals footprint, and if it's volatile by at most its binding. Any attraction in DFT's layers is left out, unless single atoms gather into islands. A gas with a calculated vapour pressure counts as volatile above 1e-4 Pa, a sharp switch that can itself start or stop the growth. Only this cycle's own layers lend their curves, so another cycle on this face may crowd the same fragment differently. A molecule that may lie on top of the layer takes almost no room, so one that evaporates slowly can pile up past a layer. A metal complex's saddle is raised as its reactants are, and any other by the mean of its two sides. There are no hydrogen bonds between unlike species, so NH3 and H2O are hindered too much. In 5678 of our rev-vdW-DF2 calculations of a fragment or a saddle in a layer of another, made after this rule was chosen, the mean rise was 0.52 eV, and 0.80 eV by this rule, whose mean error was 0.50 eV (77% of the rises' mean size). 40% of those layers were of O, CO, Cl or F, and 75% on pure metals. A full layer can jam, since a step's products need their whole size in it, which can give a false lack of growth. Growth can be very sensitive to those sizes: making one residue 7% smaller cut one cycle's a hundredfold, and giving fragments that differ only in H their own sizes, in place of one, moved some onsets by over 200 K, in several functionals alike. The model also assumes that H crowds only H, that bare metal atoms crowd only each other, that a co-reactant's own O, N, halogen, Si, B, Al or Zn species crowd only each other (but for O beside a halide or oxide precursor), and that all the rest crowd each other. In DFT's layers those groups do crowd each other. The assumption stands in for a real layer's defects and for reactions on top of it, so the groups' amounts can add up to more than a real face holds. One further run has a single group. Where a layer was calculated in two cells, and its lone fragment binds more strongly in the wider one than in the narrower, that gain is left out, as is any smaller repulsion."}, "checks_against_measurements": ["This model missed our pass mark against published processes (70% of each outcome right, and temperatures within 50 K, better than guessing their median and 75% in order). So did an earlier version, whose cases guided its changes. It ran at its own doses, on flat faces, and is fitted to no case, but wasn't built blind to any. Growth counted, self-limited or not, at any temperature that the paper tried, unless one foreign solid stayed favoured. The figures are rev-vdW-DF2's. Its new cases are too few for a pass. Of 6 processes that grew the metal, it grew it in 3, but all of those are just old cases with one more dose. In 6 that grew an oxide or a nitride, it grew no metal, but nothing else either. For 7 precursors, its temperatures of decomposition were a mean 219 K from the published ones (42% of the absolute temperature; +162 K with its sign), or 120 K (23%; +40 K) if their carbon can become graphite, against 85 K for guessing their median. Many of the published ones are only upper bounds, and one is disputed. On the old cases, which are no test of the changes, it grew the metal in 19 of the 24 that did (RPBE in 4, and rev-vdW-DF2 in 2 if every adsorbate crowds every other), and wrongly in 3 of the 11 that didn't. It was off by 78 K (16%; +58 K) in 18 lowest reported temperatures of growth, against 47 K for guessing, and by 267 K (50%; +255 K) in 8 of decomposition, or 126 K (24%; +37 K) with graphite, against 86 K. Temperatures outside 50 to 650 °C count as those ends, and without graphite 9 of the 15 precursors didn't decompose below 650 °C. Most of the processes that grew the metal burn the ligands of Ru, Rh or Ir, and none confirms the model's growth from a chloride, or of a silicide or an aluminide.", "Against the tabulated enthalpies of 26 whole reactions of 12 precursors (halides, carbonyls and RuO₄), for each molecule of precursor, the mean absolute error was 1.57 eV (47% of the mean size) in rev-vdW-DF2, 1.59 (47%) in r²SCAN+rVV10, 1.94 (57%) in optB88-vdW and 1.76 (52%) in RPBE. Every one was too far uphill in every method, so the methods' spread doesn't show this error. VASP repeated three of them in all but RPBE, and was a further 0.05 to 0.36 eV uphill (2% to 13% of the error). In rev-vdW-DF2, 93 differences between them of over 0.3 eV (5.1 on average) were 15% off, and 95% had the right sign. So rev-vdW-DF2 missed our pass mark (0.5 eV and 15%). For 3 that burn two precursors' ligands, the mean absolute error was 5.53 eV (8.9% of the mean size) in rev-vdW-DF2, 4.46 (7.1%) in r²SCAN+rVV10, 5.67 (9.1%) in optB88-vdW and 4.88 (7.8%) in RPBE. So rev-vdW-DF2 missed our pass mark (the same).", "Against 15 barriers of small molecules on Ru, Rh, Ir and NiAl, derived from measurements (three are those of functionals that match molecular beams, one of them RPBE), the mean absolute error was 0.41 eV (46% of the mean size) in rev-vdW-DF2, 0.50 (55%) in r²SCAN+rVV10, 0.35 (39%) in optB88-vdW and 0.16 (18%) in RPBE. On average rev-vdW-DF2 put the 7 from the gas 0.56 eV (77%) too low, the 5 splittings on the surface 0.29 eV (31%) too low and the 3 recombinations 0.28 eV (22%) too high. In rev-vdW-DF2, 29 differences between them of over 0.2 eV (0.87 on average) were 58% off, and 86% had the right sign. So rev-vdW-DF2 missed our pass mark (0.2 eV and 25%, with differences under 50% off and 85% right in sign). RPBE met it. Trends between faces are barely tested. No measured case had a halogen, a precursor or a large ligand, or was on Mo or a silicide.", "Against 9 binding energies of H, O and small molecules on Ru, Rh and Ir, derived from measurements, the mean absolute error was 0.33 eV (29% of the mean size) in rev-vdW-DF2, 0.49 (43%) in r²SCAN+rVV10, 0.33 (29%) in optB88-vdW and 0.29 (25%) in RPBE. In rev-vdW-DF2, all of them were too strong. RPBE's error is mostly that of NH₃ and two alkanes, which it binds too weakly or not at all. In rev-vdW-DF2, 7 differences between them of over 0.2 eV (0.61 on average) were 25% off, and 100% had the right sign. So rev-vdW-DF2 missed our pass mark (0.2 eV and 25%, with differences under 50% off and 85% right in sign). Trends between faces are barely tested. No measured case had a halogen, a precursor or a large ligand, or was on Mo or a compound."], "this_network": {"fragments": 76, "steps": {"with a saddle": 90, "with no saddle on their lowest proposed path": 2, "with an estimated top": 7, "dropped, since a fragment of theirs falls apart by itself": 1}, "layers": 12}, "how_steps_are_given": "Each functional's list is the reaction energy and the barrier (electronic, in eV), and log10 of the rate constant per second at 200, 300 and 400 °C. All are for the bare face, and count from reactants that lie apart, so crowding changes them. A rate is the constant times each reactant's coverage, and a landing's is for one site at its dose's pressure. The bonds and the prefactor are rev-vdW-DF2's, and the prefactor goes with the electronic barrier at 300 °C. The lists of fastest steps rank only scissions, chosen transfers and desorption, and not additions or most other reverse steps, which may be faster.", "cycle": {"simulation": "rev-vdW-DF2's at 250 °C", "outcome": "self-limited growth", "its last cycle's balance for each Ir atom, to two figures, without traces but with side reactions, which an endless supply of gas can make huge": "Ir(C2H4)2Cp(g) + 0.98 AlI3(g) + 0.48 H2(g) → IrAl(s) + CpH(g) + 2 C2H4(g) + 1.5 I2(g)", "doubt": "For its gases to leave at 250 °C, the model's crowding has to weaken their binding: I2's by at least 1.8 eV. On a real face they may stay, or react in another way.", "route": "One closed route along that cycle's net flows, for one unit of IrAl. Others run beside it, so its net reaction needn't be the balance.", "net": {"reaction": "Ir(C2H4)2Cp(g) + AlI3(g) + 1/2 H2(g) → IrAl(s) + CpH(g) + 2 C2H4(g) + 3/2 I2(g)", "electronic energy, and free energy at 200, 300 and 400 °C with each gas at 1 bar, in eV": {"rev-vdW-DF2": [0.81, -0.63, -0.92, -1.2], "r²SCAN+rVV10": [1.0, -0.44, -0.73, -1.01], "optB88-vdW": [0.84, -0.6, -0.89, -1.17], "RPBE": [0.61, -0.83, -1.11, -1.4]}, "agreement": "The functionals agree on the sign at 300 °C, where they differ by up to 0.38 eV, or 42% of its mean size.", "by_other_methods": {"about": "Enthalpy at 298 K, partly from measurement. The gases and the solid's free atoms are in each method, in Gaussians, with rev-vdW-DF2's vibrations. The atoms condense by their elements' measured enthalpies of sublimation (CRC Handbook, 2000), and a compound forms from its elements in rev-vdW-DF2. It has no spin–orbit coupling, whose lowering of a heavy atom would put deposition further downhill. No rate or simulation uses it. Against the tabulated enthalpies of 12 reductions of gaseous halides and oxides by H₂, the mean absolute error was 0.46 eV (20% of the mean size) in ωB97M-V, 0.55 (23%) in ωB97M(2) and 0.35 (15%) in CCSD(T). So ωB97M-V missed our pass mark (0.5 eV and 15%). On the 26 reactions by which the slabs' methods were checked, the mean absolute error was 0.72 eV (21% of the mean size) in ωB97M-V, 0.85 (25%) in ωB97M(2) and 0.32 (9.4%) in CCSD(T). On the 3 that burn ligands, the mean absolute error was 1.68 eV (2.7% of the mean size) in ωB97M-V, 1.68 (2.7%) in ωB97M(2) and 0.32 (2.1%) in CCSD(T) (on the 1 that gave a value). No scored case had Rh or Ir.", "enthalpy_at_25_°C_eV": {"CCSD(T)": 1.57, "ωB97M-V": 1.3, "ωB97M(2)": 2.21}}}, "doses": [{"dose": "Ir(C2H4)2Cp", "sum": "Ir(C2H4)2Cp(g) + AlI* → IrAl(s) + CCHCHCHC* + 2 C2H4(g) + H2(g) + I*", "steps": [{"step": "Ir(C2H4)2Cp(g) → Ir(C2H4)2(Cp)*", "rev-vdW-DF2": [-0.66, 0.0, 3.7, 3.6, 3.6], "r²SCAN+rVV10": [-0.84, 0.0, 3.7, 3.6, 3.6], "optB88-vdW": [-0.72, 0.0, 3.7, 3.6, 3.6], "RPBE": [0.39, 0.39, -5.7, -4.7, -4.0]}, {"step": "Ir(C2H4)2(Cp)* → Ir(cyclo[CCHCHCHCH])(C2H4)2* + H*", "rev-vdW-DF2": [-2.01, 0.09, 12.7, 12.6, 12.6], "r²SCAN+rVV10": [-2.34, 0.04, 13.0, 13.1, 13.0], "optB88-vdW": [-1.75, 0.16, 11.9, 12.0, 12.0], "RPBE": [-0.82, 0.31, 10.3, 10.6, 10.9], "bonds_at_the_saddle": "C–H 1.47 Å", "log10_prefactor": 13.4}, {"step": "Ir(cyclo[CCHCHCHCH])(C2H4)2* → Ir(C2H4)2* + cyclo[CCHCHCHCH]*", "rev-vdW-DF2": [0.42, 0.79, 5.2, 6.8, 7.9], "r²SCAN+rVV10": [0.56, 1.03, 2.7, 4.7, 6.1], "optB88-vdW": [0.23, 0.6, 7.3, 8.5, 9.3], "RPBE": [-0.02, 0.53, 8.0, 9.0, 9.8], "bonds_at_the_saddle": "Ir–C 2.44 Å", "log10_prefactor": 13.7}, {"step": "Ir(C2H4)2* → Ir(C2H4)* + C2H4*", "rev-vdW-DF2": [-0.13, 0.72, 5.9, 7.2, 8.1], "r²SCAN+rVV10": [-0.16, 0.76, 5.6, 6.9, 7.8], "optB88-vdW": [-0.05, 0.75, 5.6, 7.0, 7.9], "RPBE": [-0.27, 0.85, 4.6, 6.1, 7.1], "bonds_at_the_saddle": "Ir–C 2.38 Å", "log10_prefactor": 13.5}, {"step": "cyclo[CCHCHCHCH]* → cyclo[CCCHCHCH]* + H*", "rev-vdW-DF2": [-0.34, 0.47, 9.2, 9.9, 10.4], "r²SCAN+rVV10": [-0.44, 0.41, 9.9, 10.5, 10.9], "optB88-vdW": [-0.32, 0.5, 8.9, 9.7, 10.2], "RPBE": [-0.32, 0.5, 9.0, 9.7, 10.2], "bonds_at_the_saddle": "C–H 1.43 Å", "log10_prefactor": 14.1}, {"step": "cyclo[CCCHCHCH]* → CCHCHCHC*", "rev-vdW-DF2": [-0.34, 0.81, 4.7, 6.2, 7.2], "r²SCAN+rVV10": [-0.4, 0.86, 4.3, 5.8, 6.9], "optB88-vdW": [-0.27, 0.81, 4.8, 6.2, 7.2], "RPBE": [-0.35, 0.87, 4.1, 5.7, 6.8], "bonds_at_the_saddle": "C–C 2.25 Å", "log10_prefactor": 13.3}, {"step": "Ir(C2H4)* → Ir* + C2H4*", "note": "Its lowest proposed path had no saddle. Any further barrier is the height of a pose on that path over the lowest one.", "rev-vdW-DF2": [0.43, 1.11, 1.0, 3.1, 4.6], "r²SCAN+rVV10": [0.42, 1.14, 0.7, 2.9, 4.4], "optB88-vdW": [0.43, 1.11, 1.0, 3.2, 4.7], "RPBE": [0.73, 1.48, -3.0, -0.1, 1.9], "log10_prefactor": 12.9}, {"step": "C2H4* → C2H4(g)", "times": "2", "rev-vdW-DF2": [1.34, 1.34, 3.1, 5.4, 7.0], "r²SCAN+rVV10": [1.57, 1.57, 0.6, 3.3, 5.2], "optB88-vdW": [1.24, 1.24, 4.1, 6.3, 7.7], "RPBE": [0.69, 0.69, 10.0, 11.1, 11.9], "log10_prefactor": 17.2}, {"step": "AlI* → Al* + I*", "rev-vdW-DF2": [0.22, 0.58, 6.2, 7.2, 8.0], "r²SCAN+rVV10": [0.24, 0.65, 5.4, 6.6, 7.4], "optB88-vdW": [0.33, 0.61, 5.9, 7.0, 7.8], "RPBE": [0.63, 0.87, 3.1, 4.7, 5.8], "bonds_at_the_saddle": "Al–I 2.78 Å", "log10_prefactor": 12.3}, {"step": "2 H* → H2*, with no saddle by assumption", "note": "Many starts of H2* fell apart as they relaxed on the learned potential PET-MAD, so the simulation lets it split and rejoin with no saddle, beside any path that has one. DFT didn't test that.", "reaction_energy_eV": {"rev-vdW-DF2": 1.2, "r²SCAN+rVV10": 1.43, "optB88-vdW": 1.09, "RPBE": 1.04}}, {"step": "H2* → H2(g)", "rev-vdW-DF2": [0.04, 0.04, 11.7, 11.6, 11.5], "r²SCAN+rVV10": [0.04, 0.04, 11.7, 11.6, 11.5], "optB88-vdW": [0.06, 0.06, 11.5, 11.5, 11.4], "RPBE": [-0.01, 0.0, 12.2, 12.0, 11.9], "log10_prefactor": 11.9}, {"step": "Ir* → Ir(s)", "reaction_energy_eV": {"rev-vdW-DF2": -1.71, "r²SCAN+rVV10": -1.82, "optB88-vdW": -1.55, "RPBE": -1.53}}, {"step": "Ir(s) + Al* → IrAl(s)", "reaction_energy_eV": {"rev-vdW-DF2": -0.97, "r²SCAN+rVV10": -1.13, "optB88-vdW": -0.99, "RPBE": -1.17}}]}, {"dose": "AlI3", "sum": "AlI3(g) + I* → AlI* + 3/2 I2(g)", "steps": [{"step": "AlI3(g) → AlI3*", "rev-vdW-DF2": [-3.26, 0.0, 4.6, 4.6, 4.5], "r²SCAN+rVV10": [-3.6, 0.0, 4.4, 4.6, 4.5], "optB88-vdW": [-3.19, 0.0, 4.6, 4.6, 4.5], "RPBE": [-1.97, 0.0, 4.6, 4.6, 4.5]}, {"step": "AlI3* → AlI* + 2 I*, with no saddle by assumption", "note": "Many starts of AlI3* fell apart as they relaxed on the learned potential PET-MAD, so the simulation lets it split and rejoin with no saddle, beside any path that has one. DFT didn't test that.", "reaction_energy_eV": {"rev-vdW-DF2": -0.53, "r²SCAN+rVV10": -0.68, "optB88-vdW": -0.4, "RPBE": -0.55}}, {"step": "2 I* → I2(g)", "times": "3/2", "note": "No minimum was found for I2*, whose pieces stand for it.", "rev-vdW-DF2": [3.62, 3.62, -22.3, -15.7, -11.1], "r²SCAN+rVV10": [4.08, 4.08, -27.1, -19.7, -14.6], "optB88-vdW": [3.49, 3.49, -20.9, -14.6, -10.2], "RPBE": [2.67, 2.67, -12.2, -7.4, -4.0], "log10_prefactor": 16.1}]}, {"dose": "H2", "sum": "CCHCHCHC* + 3/2 H2(g) → CpH(g)", "steps": [{"step": "CCHCHCHC* → cyclo[CCCHCHCH]*", "rev-vdW-DF2": [0.34, 1.15, 1.1, 3.2, 4.7], "r²SCAN+rVV10": [0.4, 1.26, 0.0, 2.3, 3.9], "optB88-vdW": [0.27, 1.08, 2.0, 3.9, 5.3], "RPBE": [0.35, 1.22, 0.4, 2.6, 4.2], "bonds_at_the_saddle": "C–C 2.25 Å", "log10_prefactor": 13.4}, {"step": "H2(g) → H2*", "times": "3/2", "rev-vdW-DF2": [-0.04, 0.0, 5.8, 5.7, 5.7], "r²SCAN+rVV10": [-0.04, 0.0, 5.8, 5.7, 5.7], "optB88-vdW": [-0.06, 0.0, 5.8, 5.7, 5.7], "RPBE": [0.01, 0.01, 5.8, 5.7, 5.7]}, {"step": "H2* → 2 H*, with no saddle by assumption", "times": "3/2", "note": "Many starts of H2* fell apart as they relaxed on the learned potential PET-MAD, so the simulation lets it split and rejoin with no saddle, beside any path that has one. DFT didn't test that.", "reaction_energy_eV": {"rev-vdW-DF2": -1.2, "r²SCAN+rVV10": -1.43, "optB88-vdW": -1.09, "RPBE": -1.04}}, {"step": "cyclo[CCCHCHCH]* + H* → cyclo[CCHCHCHCH]*", "rev-vdW-DF2": [0.34, 0.81, 3.6, 5.1, 6.2], "r²SCAN+rVV10": [0.44, 0.85, 3.2, 4.8, 5.9], "optB88-vdW": [0.32, 0.82, 3.5, 5.0, 6.1], "RPBE": [0.32, 0.81, 3.6, 5.1, 6.1], "bonds_at_the_saddle": "C–H 1.43 Å", "log10_prefactor": 12.2}, {"step": "cyclo[CCHCHCHCH]* + H* → (Cp)*", "rev-vdW-DF2": [-0.39, 0.52, 7.0, 8.0, 8.7], "r²SCAN+rVV10": [-0.38, 0.54, 6.9, 7.9, 8.5], "optB88-vdW": [-0.37, 0.55, 6.7, 7.7, 8.4], "RPBE": [-0.34, 0.52, 7.0, 8.0, 8.7], "bonds_at_the_saddle": "C–H 1.57 Å", "log10_prefactor": 12.6}, {"step": "(Cp)* + H* → CpH*", "rev-vdW-DF2": [-0.18, 0.85, 3.1, 4.7, 5.7], "r²SCAN+rVV10": [-0.25, 0.82, 3.5, 4.9, 5.9], "optB88-vdW": [-0.14, 0.95, 2.1, 3.8, 4.9], "RPBE": [-0.18, 0.94, 2.1, 3.8, 5.0], "bonds_at_the_saddle": "C–H 1.58 Å", "log10_prefactor": 12.1}, {"step": "CpH* → CpH(g)", "rev-vdW-DF2": [2.08, 2.08, -2.9, 0.8, 3.4], "r²SCAN+rVV10": [2.45, 2.45, -6.8, -2.4, 0.6], "optB88-vdW": [1.87, 1.87, -0.6, 2.7, 5.0], "RPBE": [0.84, 0.84, 10.4, 11.8, 12.7], "log10_prefactor": 19.1}]}]}, "competing_reactions": {"fastest_steps_of_each_reactant_and_ligand": {"Ir(C2H4)2(Cp)*": [{"step": "Ir(C2H4)2(Cp)* → Ir(cyclo[CCHCHCHCH])(C2H4)2* + H*", "values": "as above"}, {"step": "Ir(C2H4)2(Cp)* → Ir(C2H4)2Cp(g)", "rev-vdW-DF2": [0.66, 0.66, 11.1, 12.1, 12.8], "r²SCAN+rVV10": [0.84, 0.84, 9.2, 10.6, 11.5], "optB88-vdW": [0.72, 0.72, 10.5, 11.7, 12.4], "RPBE": [-0.39, 0.0, 13.0, 13.1, 13.1], "log10_prefactor": 18.0}, {"step": "Ir(C2H4)2(Cp)* + H* → Ir(C2H4)2* + CpH*", "note": "Its top is the highest of several saddles.", "rev-vdW-DF2": [-2.15, 0.99, -0.4, 1.4, 2.7], "r²SCAN+rVV10": [-2.41, 0.98, -0.3, 1.5, 2.8], "optB88-vdW": [-2.03, 1.03, -0.8, 1.1, 2.4], "RPBE": [-1.35, 1.72, -8.2, -5.0, -2.8], "bonds_at_the_saddle": "Ir–C 2.12 Å, C–H 2.31 Å", "log10_prefactor": 10.1}], "AlI3*": [{"step": "AlI3* → AlI* + 2 I*, with no saddle by assumption", "values": "as above"}, {"step": "AlI3* → AlI2* + I*", "rev-vdW-DF2": [-0.03, 0.03, 12.0, 12.1, 12.1], "r²SCAN+rVV10": [-0.07, 0.01, 12.3, 12.3, 12.3], "optB88-vdW": [0.04, 0.05, 11.8, 11.9, 12.0], "RPBE": [-0.06, 0.06, 11.7, 11.9, 11.9], "bonds_at_the_saddle": "Al–I 3.28 Å", "log10_prefactor": 12.4}, {"step": "AlI3* → AlI3(g)", "rev-vdW-DF2": [3.26, 3.26, -16.5, -10.7, -6.6], "r²SCAN+rVV10": [3.6, 3.6, -20.2, -13.7, -9.2], "optB88-vdW": [3.19, 3.19, -15.7, -10.0, -6.0], "RPBE": [1.97, 1.97, -2.7, 0.7, 3.1], "log10_prefactor": 18.0}], "H2*": [{"step": "H2* → 2 H*, with no saddle by assumption", "values": "as above"}, {"step": "H2* → H2(g)", "values": "as above"}, {"step": "H2* → 2 H*", "rev-vdW-DF2": [-1.2, 0.11, 10.2, 10.4, 10.5], "r²SCAN+rVV10": [-1.43, 0.03, 11.0, 11.0, 11.1], "optB88-vdW": [-1.09, 0.13, 10.0, 10.2, 10.3], "RPBE": [-1.04, 0.21, 9.1, 9.5, 9.8], "bonds_at_the_saddle": "H–H 0.77 Å", "log10_prefactor": 11.3}], "C2H4*": [{"step": "C2H4* → CH2CH* + H*", "rev-vdW-DF2": [0.05, 0.68, 6.7, 7.7, 8.5], "r²SCAN+rVV10": [-0.02, 0.64, 7.2, 8.1, 8.8], "optB88-vdW": [0.14, 0.8, 5.4, 6.7, 7.5], "RPBE": [0.14, 0.78, 5.6, 6.8, 7.7], "bonds_at_the_saddle": "C–H 1.52 Å", "log10_prefactor": 13.7}, {"step": "C2H4* → C2H4(g)", "values": "as above"}, {"step": "C2H4* → 2 CH2*", "rev-vdW-DF2": [0.96, 1.93, -6.7, -3.3, -0.9], "r²SCAN+rVV10": [0.93, 2.05, -7.9, -4.3, -1.7], "optB88-vdW": [1.05, 1.9, -6.4, -3.0, -0.6], "RPBE": [1.05, 2.03, -7.7, -4.1, -1.6], "bonds_at_the_saddle": "C–C 2.75 Å", "log10_prefactor": 13.7}], "(Cp)*": [{"step": "(Cp)* → cyclo[CCHCHCHCH]* + H*", "rev-vdW-DF2": [0.39, 0.91, 4.9, 6.4, 7.4], "r²SCAN+rVV10": [0.38, 0.91, 4.8, 6.4, 7.4], "optB88-vdW": [0.37, 0.92, 4.7, 6.3, 7.3], "RPBE": [0.34, 0.85, 5.5, 6.9, 7.9], "bonds_at_the_saddle": "C–H 1.57 Å", "log10_prefactor": 14.4}]}, "the_precursor_alone": {"about": "One dose and purge of the precursor on the clean face at 400 °C, in rev-vdW-DF2's simulation.", "gases_given_off_less_taken_up_per_nm2": {"H2(g)": 6.6, "C2H4(g)": 4.6, "Ir(C2H4)2Cp(g)": -3.0}, "left_on_each_nm2": {"CCHCHCC*": 1.8, "CCHCHCHC*": 1.3, "C2*": 1.0, "CCHCHC*": 0.21, "Ir*": 0.065}, "one_of_its_routes": "Ir(C2H4)2Cp(g) → Ir(s) + CCHCHCHC* + 2 C2H4(g) + H2(g)", "steps": [{"step": "Ir(C2H4)2Cp(g) → Ir(C2H4)2(Cp)*", "values": "as above"}, {"step": "Ir(C2H4)2(Cp)* → Ir(cyclo[CCHCHCHCH])(C2H4)2* + H*", "values": "as above"}, {"step": "Ir(cyclo[CCHCHCHCH])(C2H4)2* → Ir(C2H4)2* + cyclo[CCHCHCHCH]*", "values": "as above"}, {"step": "Ir(C2H4)2* → Ir(C2H4)* + C2H4*", "values": "as above"}, {"step": "cyclo[CCHCHCHCH]* → cyclo[CCCHCHCH]* + H*", "values": "as above"}, {"step": "cyclo[CCCHCHCH]* → CCHCHCHC*", "values": "as above"}, {"step": "Ir(C2H4)* → Ir* + C2H4*", "values": "as above"}, {"step": "C2H4* → C2H4(g)", "times": "2", "values": "as above"}, {"step": "2 H* → H2*, with no saddle by assumption", "values": "as above"}, {"step": "H2* → H2(g)", "values": "as above"}, {"step": "Ir* → Ir(s)", "values": "as above"}]}, "by_thermodynamics": {"about": "Each reactant's most favourable overall reaction by itself or with the film, whatever its rate, among the calculated solids and this network's gases, by rev-vdW-DF2's free energy at 300 °C.", "Ir(C2H4)2Cp": {"reaction": "Ir(C2H4)2Cp(g) → Ir(s) + 23/4 C(s) + 13/4 CH4(g)", "electronic energy, and free energy at 200, 300 and 400 °C with each gas at 1 bar, in eV": {"rev-vdW-DF2": [-5.13, -6.44, -6.68, -6.92], "r²SCAN+rVV10": [-5.27, -6.58, -6.82, -7.06], "optB88-vdW": [-5.21, -6.52, -6.77, -7.0], "RPBE": [-4.32, -5.63, -5.88, -6.11]}, "agreement": "The functionals agree on the sign at 300 °C, where they differ by up to 0.94 eV, or 14% of its mean size."}, "AlI3": "none", "H2": "none"}, "decomposition_in_the_gas": {"method": "Single points in Gaussian bases in our DFT code, on PBE0-D3(BJ) structures, for the single steps that a search with the learned potential OrbMol-v2 found likeliest. Saddles have transition-state theory's rates, and bonds that break without one a ceiling, from rejoining at every collision. The rates are for 10 Pa of the vapour in 100 Pa of N2, and are forward ones alone, so less is lost where the products rejoin. Surfaces, chains and routes of several steps aren't counted, and can be far faster. Against 5 measured rates of silanes' and aluminium alkyls' eliminations at high pressure, the rates were off by a mean factor of 18.1 in ωB97M-V, 19.8 in PBE0-D3(BJ) and 86.0 in r²SCAN-D4. As free-energy barriers, in ωB97M-V, 8 differences between them of over 0.2 eV (0.68 on average) were 29% off, and 100% had the right sign. So ωB97M-V missed our pass mark (tenfold, with differences under 50% off and 85% right in sign). No transition metal's rate was checked, nor the slowing at low pressure. These rates aren't in the simulation.", "Ir(C2H4)2Cp": {"fastest_at_400_°C": "Ir(C2H4)2Cp → Ir(C2H4)Cp + C2H4", "log10 of a ceiling on the calculated channels' forward rate per second at 200, 300 and 400 °C": {"ωB97M-V": [-3.6, 0.2, 2.9], "PBE0-D3(BJ)": [-4.6, -0.6, 2.2], "r²SCAN-D4": [-4.5, -0.5, 2.4], "ωB97M(2)": [-5.3, -1.1, 1.8], "CCSD(T)": [-4.0, -0.1, 2.7]}}, "AlI3": {"fastest_at_400_°C": "AlI3 → AlI2 + I", "log10 of a ceiling on the calculated channels' forward rate per second at 200, 300 and 400 °C": {"ωB97M-V": [-21.0, -15.3, -11.3], "PBE0-D3(BJ)": [-20.9, -15.2, -11.2], "r²SCAN-D4": [-20.4, -14.8, -10.9], "ωB97M(2)": [-22.0, -16.1, -12.0], "CCSD(T)": [-21.9, -16.1, -12.0]}, "notes_on_the_results": {"doubts": ["The splitting of Al2I6 isn't counted as decomposition. In ωB97M-V, 14.1% of the formula units in 10 Pa are single AlI3 at 100 °C, and 100% at 400 °C. The total lacks their reactions with each other, and the oligomers' own channels."]}}, "H2": {"fastest_at_400_°C": "H2 → 2 H", "log10 of a ceiling on the calculated channels' forward rate per second at 200, 300 and 400 °C": {"ωB97M-V": [-39.8, -31.6, -25.8], "PBE0-D3(BJ)": [-38.0, -30.1, -24.5], "r²SCAN-D4": [-39.4, -31.3, -25.6], "ωB97M(2)": [-39.8, -31.6, -25.8], "CCSD(T)": [-40.2, -31.9, -26.1]}}}}, "simulated_growth": {"about": "Simulated every 25 °C. Growth is the metal's atoms a nm² in the last cycle, and counts from 0.15. It's unlimited, as in chemical vapour deposition, if it's over 30 or if a dose of the precursor by itself still deposits over a quarter as much after 200 to 1,900 s of it, on the shared steps, which lack any traps or routes that this cycle's add. That deposit may then still be changing, by tenfold or more. What one reactant deposits otherwise is named at about that share, and etching is a net loss of the metal. Such rates assume an endless supply of gas. Self-limited growth needn't be saturated, since the cycle may clear the residues that stop a reactant by itself. A window is where growth is self-limited, the metal's share of the deposit is within 9 at.% of the film's, the precursor doesn't go on depositing with its residues, and no foreign solid is named. One is named only if it's favoured at the end of every dose (in unlimited growth, of the precursor's), among the elements and the incomplete set of compounds, nearly all binary, that were calculated. The face also has to hold over one atom a nm² of each of its foreign elements, even if only in whole ligands, so a solid may be favoured within a window too. Of several, the one that gains most for each of its atoms is named, though another may be more stable. All four functionals put every checked deposition from a halide, a carbonyl or RuO4 too far uphill, by about half of its enthalpy's mean size, so a lack of growth, or etching, may be false even where they agree.", "doubt": "The precursor's carbon has no sink in the model's main runs, so any that stays shuts the face, and limits the growth by assumption. A lack of deposition by the precursor alone, or a window's upper end, is therefore no sign that it's stable. In the other limit, if its carbon can also become graphite with no barrier, which may be too easy, the precursor alone first goes on depositing at 425 °C in rev-vdW-DF2. Only bare C atoms and chains become graphite, so any other fragments can jam the face, and delay that by over 100 K.", "rev-vdW-DF2": {"°C": [100, 150, 200, 250, 300, 350, 400], "Ir in a cycle": [0.045, 1.3, 1.8, 0.99, 2.0, 2.2, 2.4], "Al in a cycle": [0.045, 1.3, 1.8, 0.99, 2.0, 2.2, 2.4], "Ir from the precursor alone, with no sink for its carbon": [0.021, 0, 0, 0, 0, 0, 0], "Ir from the precursor alone, if its residues can form solids, and its carbon graphite, with no barrier": [0.021, 0, 0, 0, 0, 0, 0], "still_changing_in_the_last_cycle": "75 to 125 and 225 to 275 °C", "C left in broken ligands by its first dose": [11, 13, 18, 19, 19, 19, 18], "at_100_°C_where_the_cycles_give_no_growth": {"left_on_each_nm2": {"H*": 5.8, "I*": 3.6, "Ir(Cp)*": 1.9, "CCHCHCHC*": 1.3}, "most_limiting_step": "Ir(C2H4)* → Ir* + C2H4*, in the dose and purge of AlI3. Its barrier on the bare face is 1.11 eV. Made ten times faster both ways, it raises the growth a few cycles later from 0.043 to 0.11, the most of 17 tried that pile up no residue. Over the last 20 of 200 more cycles the mean growth is 0.088 with that haste, and 0.023 without. It makes a bare adatom, which real growth may not need."}}, "r²SCAN+rVV10": {"outcomes": {"50 to 125 °C": "no growth of IrAl", "150 to 650 °C": "self-limited growth"}, "°C": [100, 150, 200, 250, 300, 350, 400], "Ir in a cycle": [0.0088, 0.31, 1.4, 1.2, 0.84, 1.5, 2.0], "Al in a cycle": [0.0088, 0.31, 1.4, 1.2, 0.84, 1.5, 2.0], "Ir from the precursor alone, with no sink for its carbon": [0.027, 0, 0, 0, 0, 0, 0], "Ir from the precursor alone, if its residues can form solids, and its carbon graphite, with no barrier": [0.027, 0, 0.01, 0, 0, 0, 0], "C left in broken ligands by its first dose": [11, 14, 18, 17, 19, 18, 17], "at_125_°C_where_the_cycles_give_no_growth": {"left_on_each_nm2": {"H*": 12, "I*": 4.6, "CCHCHCHC*": 3.8, "AlI*": 0.7}, "most_limiting_step": "CpH* → CpH(g), in the dose and purge of H2. Its barrier on the bare face is 2.45 eV. Made ten times faster both ways, it raises the growth a few cycles later from 0.013 to 0.033, the most of 13 tried that pile up no residue. Over the last 20 of 200 more cycles the mean growth is 0.047 with that haste, and 0.013 without."}}, "optB88-vdW": {"°C": [100, 150, 200, 250, 300, 350, 400], "Ir in a cycle": [0, 1.4, 2.1, 2.3, 2.7, 3.0, 3.4], "Al in a cycle": [0, 1.4, 2.1, 2.3, 2.7, 3.0, 3.4], "Ir from the precursor alone, with no sink for its carbon": [0.021, 0, 0, 0, 0, 0, 0], "Ir from the precursor alone, if its residues can form solids, and its carbon graphite, with no barrier": [0.021, 0, 0, 0, 0, 0, 0.099], "C left in broken ligands by its first dose": [11, 14, 19, 19, 19, 19, 19], "at_100_°C_where_the_cycles_give_no_growth": {"left_on_each_nm2": {"Ir(Cp)*": 3.9, "H*": 3.7, "I*": 2.2, "AlI3*": 1.6}, "most_limiting_step": "Ir(cyclo[CCHCHCHCH])* → Ir* + cyclo[CCHCHCHCH]*, in the dose and purge of AlI3. Its barrier on the bare face is 1.19 eV. Made ten times faster both ways, it raises the growth a few cycles later from 0.0021 to 0.0056, the most of 17 tried that pile up no residue. Over the last 20 of 200 more cycles the mean growth is 0.0082 with that haste, and 0.002 without. It makes a bare adatom, which real growth may not need."}}, "RPBE": {"outcomes": {"50 to 650 °C": "no growth of IrAl"}, "°C": [100, 150, 200, 250, 300, 350, 400], "Ir in a cycle": [0, 0, 0, 0, 0, 0, 0], "Al in a cycle": [0, 0, 0, 0, 0, 0, 0], "Ir from the precursor alone, with no sink for its carbon": [0, 0, 0, 0, 0, 0, 0], "Ir from the precursor alone, if its residues can form solids, and its carbon graphite, with no barrier": [0, 0, 0, 0, 0, 0, 0], "C left in broken ligands by its first dose": [0, 0, 0, 0, 0, 0, 0], "at_400_°C_where_the_cycles_give_no_growth": {"left_on_each_nm2": {"AlI*": 6.2, "Al*": 0.24}, "most_limiting_step": "Ir(C2H4)2(Cp)* → Ir(cyclo[CCHCHCHCH])(C2H4)2* + H*, in the dose and purge of Ir(C2H4)2Cp. Its barrier on the bare face is 0.31 eV. Made ten times faster both ways, it raises the growth a few cycles later from 1.6e-05 to 0.00015, the most of 30 tried that pile up no residue. Over the last 20 of 200 more cycles the mean growth is 0.00015 with that haste, and 1.6e-05 without."}}, "rev-vdW-DF2, if every adsorbate crowds every other": {"50 to 125 °C": "no growth of IrAl", "150 to 650 °C": "self-limited growth"}, "rev-vdW-DF2, if a metal atom can join or leave the film with one halogen, as at a kink": {"50 to 100 °C": "no growth of IrAl", "125 to 350 °C": "self-limited growth", "375 to 450 °C": "self-limited growth, with solid C favoured", "475 to 650 °C": "self-limited growth"}}, "one_simulated_cycle": {"about": "Cycle 100 of rev-vdW-DF2's simulation at 250 °C, on each nm². Only the largest amounts are given.", "doses": [{"dose": "Ir(C2H4)2Cp", "gases_given_off_less_taken_up": {"C2H4(g)": 1.9, "H2(g)": 1.1, "Ir(C2H4)2Cp(g)": -0.99, "AlI3(g)": 0.056, "C2H2(g)": 0.0079}, "left_after_its_purge": {"I*": 4.2, "CCHCHC*": 2.7, "CCHCHCHC*": 1.6, "AlI*": 0.81, "CHCHCC*": 0.15, "C2*": 0.066}, "change_in_solids": {"IrAl(s)": 0.99}}, {"dose": "AlI3", "gases_given_off_less_taken_up": {"I2(g)": 1.5, "AlI3(g)": -1.2, "[AlI3]2(g)": -0.011}, "left_after_its_purge": {"I*": 3.5, "CCHCHC*": 2.7, "AlI*": 2.0, "CCHCHCHC*": 1.6, "CHCHCC*": 0.14, "AlI3*": 0.097}, "change_in_solids": {}}, {"dose": "H2", "gases_given_off_less_taken_up": {"H2(g)": -1.6, "CpH(g)": 0.98, "AlI3(g)": 0.17, "C2H4(g)": 0.057, "HI(g)": 0.007, "cyclo[CH2CH2CH2CHCH](g)": 0.0068}, "left_after_its_purge": {"I*": 3.2, "CCHCHC*": 2.6, "AlI*": 1.8, "CCHCHCHC*": 0.57, "CHCHCC*": 0.14, "C2*": 0.14}, "change_in_solids": {}}], "atoms_still_piling_up_in_each_cycle": {"C": 0.02, "H": 0.0085}}, "simulated_window_up_to_400_°C": {"rev-vdW-DF2": "125 to 350 °C", "r²SCAN+rVV10": "150 to 400 °C", "optB88-vdW": "125 to 300 °C", "RPBE": "none", "agreement": "The functionals disagree on whether there is one.", "rev-vdW-DF2, if every adsorbate crowds every other": "150 to 400 °C", "rev-vdW-DF2, if a metal atom can join or leave the film with one halogen, as at a kink": "125 to 350 °C", "what the precursor's own deposition leaves of each window if its carbon can also become graphite with no barrier": {"rev-vdW-DF2": "125 to 350 °C", "r²SCAN+rVV10": "150 to 400 °C", "optB88-vdW": "125 to 300 °C"}, "caveat": "Within rev-vdW-DF2's window, a long dose of the precursor by itself favours solid C. It might go on decomposing on that solid, which the model can't show, so a real window may end far lower.", "solids_within_a_cycle": "At 250 °C rev-vdW-DF2 favours solid C after Ir(C2H4)2Cp, by 0.64 eV an atom; and C after AlI3, by 0.70 eV an atom. The model keeps such atoms on top, for another dose to remove, so a real film may be less pure, or that solid.", "self-limited growth, without the window's other conditions": {"rev-vdW-DF2": "125 to 400 °C", "r²SCAN+rVV10": "150 to 400 °C", "optB88-vdW": "125 to 400 °C", "RPBE": "none"}}}